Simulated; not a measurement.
{"formula": "GaTe", "space_group": "C2/m", "property": "the optical frequencies, with the atoms that move in each", "method": {"name": "lattice dynamics at Γ, starting from the crystal as relaxed in BLYP", "program": "our DFT code", "run_in": "BLYP", "as_run": ["Our DFT code calculated the vibrations at Γ by perturbation theory in BLYP, for the relaxed crystal."], "in_general": "The harmonic frequencies at the zone centre of the primitive cell are calculated in the ground state's own method and magnetic order, for a metal or an insulator. They leave out the longitudinal shift, anharmonicity and the rest of the zone, so they can't show that a crystal is stable. Against 15 or more crystals' measurements, r²SCAN's and HSE06's highest frequency was typically 2 or 3% off, more if soft. Our DFT code gives the force constants, or VASP the forces on displaced atoms, from which our own scripts take them. The scripts impose the crystal's symmetry and the acoustic sum rule, and find the modes."}, "notes": ["Our DFT code calculated the vibrations at Γ by perturbation theory in BLYP, for the relaxed crystal."], "caution": "Some of these results are doubtful; see the notes after them.", "structure": {"cell": {"a": 28.088, "b": 4.263, "c": 15.289, "beta": 130.51}, "sites": [["Ga", "4i", 0.0572, 0, 0.089], ["Ga", "4i", 0.2851, 0, 0.6738], ["Ga", "4i", 0.3467, 0, 0.6082], ["Te", "4i", 0.0714, 0, 0.2875], ["Te", "4i", 0.2925, 0, 0.3809], ["Te", "4i", 0.3786, 0, 0.9082]], "relaxed_in": "BLYP", "starting_structure": "a measured one from the Crystallography Open Database"}, "values": {"lowest_optical_vibration_at_Γ_in_cm⁻¹": 37, "highest_vibration_at_Γ_without_the_longitudinal_shift_in_cm⁻¹": 252}, "notes_on_the_results": {"notes": ["Optical vibrations at Γ in cm⁻¹, each with the element that has the largest share of its kinetic energy: 37 (67% Te), 40 (65% Te), 40 (64% Te), 49 (70% Te), 50 (65% Te), 54 (65% Te), 61 (70% Te), 63 (68% Te), 66 (65% Te), 68 (56% Te), 81 (84% Te), 87 (65% Te), 90 (93% Te), 97 (92% Te), 99 (96% Te), 120 (55% Ga), 125 (61% Te), 137 (68% Ga), 137 (60% Ga), 139 (65% Ga), 142 (65% Ga), 143 (66% Ga), 148 (64% Ga), 150 (65% Ga), 150 (73% Ga), 175 (72% Ga), 183 (68% Ga), 188 (77% Ga), 190 (84% Ga), 190 (74% Ga), 234 (96% Ga), 244 (95% Ga), 252 (93% Ga). In a polar crystal these are the transverse frequencies.", "Each element's frequency in cm⁻¹, if one of its atoms moved in every primitive cell, all in step, with the other atoms held, as a root mean square over sites and directions: Ga 155 and Te 100. The root mean square of all the frequencies at Γ, with the three acoustic ones as zero, is 131 cm⁻¹."], "on_the_method": {"caveats": ["Its layers, chains or molecules are all but unbound in this functional, so its volume probably depends on where the relaxation stopped."]}}, "run_times": {"this_calculation": ["Our DFT code, BLYP DFPT Γ-point phonons with their ground state, 2 runs (12 atoms): 34 min (40 k-points) and 55 min (144 k-points) on 16 vCPUs."]}}